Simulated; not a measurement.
{"formula": "Ag3O4", "space_group": "P2_1/c", "property": "Bader charges", "method": {"name": "r²SCAN, with Bader's analysis of the density", "program": "our DFT code", "known_error": "In our tests on over 100 crystals, our DFT code's and VASP's mean charges of an element differed by 0.01 e in the median, and by about 0.3 e at most, in perchlorates, where our DFT code's match a calculation with all the electrons."}, "notes": ["Sites are numbered by element in the order of the structure's list, and are given only where an element's atoms differ by 0.05 e or more.", "A Bader charge is not an oxidation state: in a salt it's usually smaller, and in an alloy it also counts how the atoms share the space.", "Our own script averages the atoms' charges, and gives any maximum of the density on a bond between two like atoms of a non-metal or metalloid to those atoms.", "Electrons between the atoms, as in an electride, count as an atom's unless the density has a maximum there.", "The remaining notes are on the crystal's structure and ground state.", "Without a U, r²SCAN can turn an insulating oxide or halide with moments into a metal.", "r²SCAN can give a metal moments that are too large, or that the real one lacks, and can choose the wrong order."], "caution": "The crystal's structure or ground state is in some doubt; see the notes after the results.", "values": {"mean_charges_e": {"Ag": 1.14, "O": -0.86}, "charges_of_unlike_sites_e": {"Ag1": 1.18, "Ag2": 1.12}, "mean_basin_volumes_Å3": {"Ag": 14.7, "O": 11.8}}, "structure": {"cell": {"a": 3.629, "b": 9.211, "c": 5.679, "beta": 105.58}, "sites": [["Ag", "2a", 0, 0, 0], ["Ag", "4e", 0.2857, 0.1411, 0.5489], ["O", "4e", 0.0472, 0.19, 0.8291], ["O", "4e", 0.476, 0.0466, 0.2732]], "relaxed_in": "r²SCAN", "starting_structure": "a measured one from the Crystallography Open Database"}, "ground_state": {"method": "r²SCAN", "program": "our DFT code", "energy_above_hull_meV_per_atom": 45, "magnetic_order": "ferromagnetic", "kind_of_order_is_decided_in_this_method": false}, "notes_on_the_results": {"notes": ["The remaining notes are on the crystal's structure and ground state.", "The magnetic order is undecided, since the lowest states are too close to rank with confidence."]}, "run_times": {"this_property": ["Our DFT code, r²SCAN single point with Bader charges (14 atoms, 462 k-points, spin-polarised): 70 s on 16 vCPUs (Intel Xeon)."]}}